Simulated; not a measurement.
{"formula": "Sr5Si3", "space_group": "I4/mcm", "property": "relaxed structure and formation energy", "method": {"name": "r²SCAN", "program": "dft", "known_error": "On alloys and other crystals with few anions or none in our tests, it missed measured formation enthalpies by 0.05 eV per atom and volumes by 1.5% on average. Its competing phases and elements may have used any of our builds. Put on one zero, their energies agreed within 0.13 meV per atom in nine of ten, but about one magnetic run in fifty ended in another state."}, "notes": ["A learned potential took the relaxation's first steps, and DFT finished it. No distortion of lower symmetry was looked for, except any that an order of spins or orbitals brings, so the crystal may be unstable against one.", "The hull is built from a list of measured and predicted phases of these elements, in the same method. Most of those were relaxed by a learned potential and then loosely by DFT, which in a few left the potential's cell as it was.", "The states at the Fermi level are averaged over about 0.1 eV.", "A label such as Sr1 counts that element's sites, in the structure's order.", "The formation energy is relative to fcc Sr (ferromagnetic in r²SCAN, unlike the real metal; the moments lower that metal by about 8 meV per Sr atom) and diamond Si."], "caution": "Some of these results are doubtful; see the notes after them.", "structure": {"cell": {"a": 8.076, "c": 15.838}, "sites": [["Sr", "4c", 0, 0, 0], ["Sr", "16l", 0.1802, 0.6802, 0.1408], ["Si", "4a", 0, 0, 0.25], ["Si", "8h", 0.3928, 0.8928, 0]], "relaxed_in": "r²SCAN", "before_relaxation": {"source": "a guess, made by putting other elements into another crystal's structure, and relaxing or resizing it with learned potentials", "space_group": "P4/ncc", "origin_choice": 2, "cell": {"a": 8.108, "c": 15.755}, "sites": [["Sr", "4c", 0.25, 0.25, 0.2361], ["Sr", "16g", 0.0618, 0.5738, 0.1095], ["Si", "4c", 0.25, 0.25, 0.0056], ["Si", "8f", 0.1445, 0.8555, 0.25]]}}, "values": {"formation_energy_eV_per_atom": -0.483, "energy_above_hull_meV_per_atom": 1, "cohesive_energy_eV_per_atom": 3.36, "band_gap_eV": 0.0, "states_at_fermi_level_per_eV_per_atom": 0.3, "unenhanced_sommerfeld_coefficient_mJ_per_K2_per_mol_of_atoms": 0.7, "density_g_per_cm3": 3.36, "volume_Å3_per_atom": 32.28, "magnetic_order": "ferromagnetic", "kind_of_order_is_decided_in_this_method": false, "net_moment_μB_per_formula_unit": 0.19, "dimensions_of_bonding": 3, "is_polar": false, "nearest_neighbours_Å": {"Si–Si": 2.45, "Sr–Si": 3.27}, "neighbours": {"Sr1": "6 Si (4 at 3.29 and 2 at 3.96 Å) and 8 Sr at 3.71 Å", "Sr2": "5 Si (2 at 3.27, 1 at 3.30 and 2 at 3.43 Å) and 8 Sr at 3.71 to 4.19 Å", "Si1": "10 Sr (8 at 3.43 and 2 at 3.96 Å)", "Si2": "1 Si at 2.45 Å and 8 Sr (4 at 3.27, 2 at 3.29 and 2 at 3.30 Å)"}, "lowest_mixture_of_other_formulas": [{"formula": "Sr2Si", "space_group": "Pnma", "share_of_atoms": 0.75, "formation_energy_eV_per_atom": -0.463, "structure_is_from": "the Materials Project"}, {"formula": "SrSi", "space_group": "Cmcm", "share_of_atoms": 0.25, "formation_energy_eV_per_atom": -0.547, "structure_is_from": "the Materials Project"}], "energy_above_that_mixture_meV_per_atom": 1}, "measured": ["Measured at 298 K: a = 8.089 Å and c = 15.733 Å (Nesper and Zürcher, Zeitschrift für Kristallographie - New Crystal Structures 214, 19, 1999; COD 8101453). The relaxed volume is 0.3% larger. In the measured cell, the relaxed fractional coordinates put every atom within 0.03 Å of its measured place.", "Measured: formation enthalpy -350 kJ/mol (powder, 298 K, Knudsen effusion mass spectrometry and weight loss).", "Measured: volume 32.17 Å³/atom (298 K, diffraction)."], "notes_on_the_results": {"notes": ["The crystal's relaxation began in space group P4/ncc with 32 atoms in the primitive cell, and ended within 0.03 Å of the higher symmetry of space group I4/mcm.", "Another structure of this formula, one built by analogy with a form of Ba₅Si₃, in space group P4/ncc, lies 1 meV per atom above the crystal, which counts as a tie, and has nearly the same volume.", "The relaxed crystal is itself among the listed phases, one from the Materials Project, and the Materials Project or the COD lists a sample in its space group.", "The magnetic order is undecided, since a rougher run with opposed spins, which are slight within the atomic spheres, ended near or below parallel spins and wasn't followed up. DFT often gives a metal weak moments that the real one lacks, so this one's may not be real."]}, "run_times": {"relaxation_and_ground_state": ["The learned potential PET-MAD, first guess at the structure, which DFT may not use (32 atoms): 10 s on 4 vCPUs (AMD EPYC).", "r²SCAN single point (32 atoms, 8 k-points, spin-polarised): 71 s on 4 vCPUs (Intel Xeon).", "r²SCAN single point, 12 runs: from 12 s (32 atoms, 36 k-points, light settings) to 2.1 min (32 atoms, 36 k-points, spin-polarised, light settings) on 16 vCPUs (Intel Xeon), summing to 10 min.", "r²SCAN relaxation, 6 runs (32 atoms): from 14 s (75 k-points, 2 steps) to 63 s (75 k-points, spin-polarised, 6 steps) on 16 vCPUs, summing to 4.3 min.", "r²SCAN single point with band energies (16 atoms, 200 k-points, bands at 61 k-points, spin-polarised): 48 s on 16 vCPUs (Intel Xeon).", "Together these used 4.2 vCPU-hours."]}}